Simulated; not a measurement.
{"film": "amorphous Ga–Zn oxide (Ga:Zn = 2:1)", "defect": "one added O", "series": "Added O atoms in amorphous Ga–Zn oxide (Ga:Zn = 2:1), from site to site", "method": "Plane-wave PAW DFT in our DFT code, at the one k-point (¼, ¼, ¼) and at the film's own fixed lattice. r²SCAN found the structures, with the middle of a smooth cutoff at 330 eV in the searches and then at 540 eV. HSE06, DD-PBE0 and HISS are single points at those structures, at 510 eV. DD-PBE0 has 1/ε∞ = 0.313 of exact exchange, by the film's calculated ε∞, and HISS is a double range-separated hybrid. An even number of electrons was relaxed without spin, and then tested for a lower magnetic state in r²SCAN, but in the hybrids only at a peroxide's saddles with a narrow gap. \"HSE06, relaxed\" is no single point, but has each structure converged again in HSE06. At each charge DFT relaxed starting structures about the site. Where a first round of those gave a form of the wanted sort, with an even number of electrons, a learned potential proposed more. The lowest form of that sort was taken, which needn't be the lowest in the cell. Where hops were searched, it then settled, step by step, into any lower minimum that it reaches with its charge kept, either over less than 0.2 eV or, if that minimum is no hop away, by a way no higher than its lowest hop. The film wasn't annealed about it. At −2 the added O is an oxide ion like the rest, and is taken to be the one that is left over when all O are matched to the perfect film's sites by the least movement. At 0 two O are bonded, as a peroxide. The first starts lay within about 3.5 Å of the chosen O, and were followed wherever they relaxed to. The charge −1, which has one hole within 4.2 Å of the added O, was searched from their forms. A single hole counts as trapped if two atoms have at least 0.45 of its spin in r²SCAN, by Hirshfeld's moments. r²SCAN tends to spread a hole, and to distort the film too little about it. It may find none where a hybrid would, and the hybrids' single points may bind one too weakly. That, or a missed form, would make the correlation energy U too low. So a hole was also relaxed in HSE06 directly, with the metals pushed back from one O near the defect, and the spin set there. It began from r²SCAN's lowest minimum, or from the form with no hole, and r²SCAN's starts may include its result. In \"HSE06, relaxed\", levels and comparisons between sites take the lower of the two forms, unless that hole went over 4.2 Å away. Where it's over 0.1 eV the lower, those comparisons leave out the other methods' values that involve this charge, as a film's means always do. They leave out those values in every method where HSE06's hole didn't stay at the defect, and r²SCAN's lies over 0.2 eV above one that spread or went elsewhere. A formation energy has the Fermi level at the same method's conduction edge, counts O from ½O₂ at rest, and has Kumagai and Oba's correction for a charge's images. A level (q/q′) is the Fermi level at which those charges' lowest forms tie. Unless they say otherwise, levels are counted from the same method's conduction edge in the perfect cell, with its atoms at rest, so a positive one is in the band. The valence edge is that cell's highest filled level, and a level under it means that the holes would rather be in the band. Two charges' forms may lie at different places, and what is calculated from both then includes the energy of that move. The edges are from a 2×2×2 mesh through Γ. Electrons that spread over more than a quarter of the atoms are the band's, and give no value. Atoms' charges and spins, lengths and harmonic wavenumbers are r²SCAN's, the last with all but the defect's own atoms held. A free energy adds the ideal gases, those atoms' modes and an O₂'s spin states, less the chosen O's three modes for each O of the film that those atoms include or replace, and no other change in the film's vibrations or edges. To see whether the glass itself had relaxed, each of r²SCAN's forms was undone and relaxed, which can miss a gain. A form one hop away wasn't, and may include one. It's the end of a hop that was recorded, and others may end lower. In, Ga and Zn count as bonded to O, F or N within 2.65, 2.35 and 2.5 Å, and to Cl within 0.35 more. Two anions are bonded within 2.1 Å, or 2.3 with Cl. A metal's count of O leaves out an added O₂. Its bond to O is broken or made if it passes that length by 0.15 Å on both sides. Coordinates are in Å from the middle of the defect's anions, or from the O that has most of a lone hole, as are a form's distances to the chosen site and to other forms. The film's change leaves out any atom that is added or taken out, with its bonds.", "film's_making": "The film is modelled by 8 cubic, periodic and stoichiometric cells of 168 atoms, with no surface and no hydrogen of their own. A learned potential cooled each from a melt, at 10 K/ps from 1,900 to 700 K, at no pressure. r²SCAN relaxed the cells to zero pressure, though a cube keeps a shear stress of about 1 GPa, and aged them: it put a vacancy (neutral, and +2) or a proton at each O, or a hydride beside each metal atom, relaxed, undid that and relaxed again, and kept any form that was over 0.04 eV lower with no O–O or metal–metal bond. A wider search can still find lower ones. A sputtered or ALD film isn't made so, and its structure may differ.", "known_errors": "At 30 sites of ten such defects in three compositions, r²SCAN's search was repeated with up to twice the starts and other random shakes. Of their 55 forms, 51 kept their energy within 0.05 eV. The other four differed by 0.3 to 0.5 eV (20 to 35% of r²SCAN's mean gap), two each way, so a search can miss a lower form. In cells four times as large, relaxed again in r²SCAN at the lower cutoff and with no new search, 55 formation energies moved by 0.13 eV, and 39 levels by 0.12 (root mean squares; both about 9% of that gap). Those of charged added O, of two holes and of two trapped electrons moved by up to 0.5. At the same structures, 16 r²SCAN levels differed in VASP by 0.04 eV, and 47 formation energies by 0.08 (root mean squares; 3 and 6% of that gap). From each method's conduction edge, 27 two-electron levels of added O, and of N, F or Cl in an O's place, lay on average 0.60 eV higher in r²SCAN than in the RPA with G₀W₀'s edge, and 0.42 higher in HSE06 (20 and 14% of G₀W₀'s gap). DD-PBE0's and HISS's differed from the RPA's by 2 and 4% of it (root mean squares).", "lab_check": "No energy or level of this defect in an amorphous film was compared with a measurement, so those and their trends with composition are unchecked. We found no sound measured energy of a peroxide of In, Ga or Zn. In crystals, the enthalpies of making Li₂O₂, SrO₂ and BaO₂ from their metals' oxides and O₂ were compared with measured ones, at 298 K and with r²SCAN's harmonic modes. HSE06's were too high by 0.29 eV for each added O (a root mean square; 49% of their size), which misses our bar of 0.2 eV, DD-PBE0's by 49%, HISS's by 41% and r²SCAN's by 27%. HSE06's changes between metals were off by 17% of the measured changes, within our bar of 50%. HSE06's gap of amorphous InGaZnO₄ is 21% under measured ones, and DD-PBE0's and HISS's are 8 to 9% over.", "cell": {"atoms": "Ga48 Zn24 O96", "side_Å": 12.69, "film's_density_g/cm³": 5.08}, "site": "cell 3, site 167, an O that was chosen at random, apart from its cell's others", "cell's_gap_eV": {"r²SCAN": 1.63, "HSE06": 2.83, "DD-PBE0": 4.18, "HISS": 3.8, "HSE06, relaxed": 2.89}, "calculated_static_permittivity_in_the_correction": 10.4, "charges": [{"charge": "0", "starting_structures": "48", "it_is": "a peroxide ion", "bonds": ["O–O at 1.480 Å"], "its_anions": [{"atom": "O", "its_metals_(and_how_many_O_each_has)": "Ga at 1.85 Å (4 O), Ga at 1.97 Å (5 O)", "Bader_charge_e": -0.75}, {"atom": "O", "its_metals_(and_how_many_O_each_has)": "Zn at 2.03 Å (4 O), Ga at 2.13 Å (5 O)", "Bader_charge_e": -0.67}], "from_the_chosen_site_Å": 3.12, "film's_change": {"furthest_move": "Zn by 0.49 Å", "bonds_broken": "1 Zn–O"}, "atoms_within_3.5_Å_xyz": "O 0.51 0.53 -0.08; O -0.51 -0.53 0.08; Ga 1.86 -0.28 0.90; Zn -1.76 -0.47 -1.53; Ga 0.19 2.18 -1.11; Ga 0.13 -2.45 -0.58; O 1.82 -1.89 -0.13; O -1.09 1.19 -2.18; O 1.18 -0.89 2.48; O -0.63 3.10 0.29; O -0.71 -2.12 -2.26; Zn -0.44 -0.07 3.16; O 2.12 2.45 -0.57; O 1.40 1.91 2.33; O -0.96 -3.14 0.74; Ga -0.25 2.68 2.08; O -3.21 -1.17 -0.63", "its_own_atoms'_wavenumbers_cm⁻¹": [868, 682, 407, 328, 306, 166], "formation_energy_eV": {"r²SCAN": 0.87, "HSE06": 1.08, "DD-PBE0": 1.06, "HISS": 1.02, "HSE06, relaxed": 1.06}, "to_add_for_a_free_energy_eV": {"against": "0.2 bar of O₂"}}, {"charge": "−1", "starting_structures": "8", "its_anions": [{"atom": "O", "its_metals_(and_how_many_O_each_has)": "Ga at 1.81 Å (4 O), Ga at 1.93 Å (5 O), Ga at 2.01 Å (5 O)", "Bader_charge_e": -1.33}], "atoms_with_at_least_0.1_of_the_hole's_spin": [{"atom": "O", "its_metals_(and_how_many_O_each_has)": "Zn at 1.89 Å (4 O), Zn at 1.90 Å (4 O), Zn at 1.95 Å (4 O)", "Bader_charge_e": -1.07, "spin": 0.34, "is_the_defect's_own_atom": false}, {"atom": "O", "its_metals_(and_how_many_O_each_has)": "Ga at 1.86 Å (4 O), Zn at 1.91 Å (4 O), Ga at 2.01 Å (5 O)", "Bader_charge_e": -1.25, "spin": 0.13, "from_the_first_Å": 3.35, "is_the_defect's_own_atom": false}, {"atom": "O", "its_metals_(and_how_many_O_each_has)": "Ga at 1.86 Å (4 O), Ga at 1.91 Å (5 O), Zn at 1.95 Å (4 O)", "Bader_charge_e": -1.24, "spin": 0.1, "from_the_first_Å": 5.74, "is_the_defect's_own_atom": false}], "from_the_chosen_site_Å": 4.69, "film's_change": {"furthest_move": "Zn by 1.04 Å", "move_over_0.5_Å": "2 Zn, 5 O and 2 Ga", "bonds_broken": "2 Ga–O and 2 Zn–O", "bonds_made": "2 Ga–O and 2 Zn–O"}, "atoms_within_3.5_Å_xyz": "O 0.00 0.00 0.00; Ga 1.60 -0.17 -0.83; Ga -0.21 1.48 1.21; Ga -1.96 -0.42 0.11; O -1.71 0.41 1.76; O -2.35 0.98 -0.99; O 1.41 2.25 0.72; O -1.87 -2.19 -0.32; O 2.95 -0.36 0.44; O 1.84 -1.87 -1.57; O 1.81 0.88 -2.35; Zn -0.57 -2.92 0.97; O 0.87 -2.41 2.09; O -1.41 2.93 0.95; O 0.44 1.49 3.09", "formation_energy_eV": {"r²SCAN": 0.0, "HSE06": 0.51, "DD-PBE0": 0.07, "HISS": 0.26, "HSE06, relaxed": 0.27}, "of_which_the_images'_correction_in_r²SCAN_eV": 0.12, "the_hole_as_it_relaxed_in_HSE06_directly,_with_that_method's_lengths_and_spins": {"its_anions": [{"atom": "O", "its_metals_(and_how_many_O_each_has)": "Ga at 1.82 Å (4 O), Ga at 1.92 Å (5 O), Ga at 2.00 Å (5 O)"}], "atoms_with_at_least_0.1_of_the_hole's_spin": [{"atom": "O", "its_metals_(and_how_many_O_each_has)": "Zn at 1.98 Å (5 O), Zn at 1.99 Å (4 O), Zn at 2.05 Å (4 O)", "spin": 0.81, "is_the_defect's_own_atom": false}], "from_the_chosen_site_Å": 4.68, "from_the_other_charges'_forms_Å": {"0": 5.0, "−2": 0.1}, "film's_change": {"furthest_move": "Zn by 1.10 Å", "move_over_0.5_Å": "2 Zn, 5 O and 2 Ga", "bonds_broken": "2 Ga–O and 3 Zn–O", "bonds_made": "2 Ga–O and 2 Zn–O"}, "formation_energy_eV": {"HSE06, relaxed": 0.27}}}, {"charge": "−2", "starting_structures": "39", "it_is": "an oxide ion", "its_anions": [{"atom": "O", "its_metals_(and_how_many_O_each_has)": "Ga at 1.81 Å (4 O), Ga at 1.92 Å (5 O), Ga at 2.00 Å (5 O)", "Bader_charge_e": -1.34}], "from_the_chosen_site_Å": 4.72, "film's_change": {"furthest_move": "Zn by 1.03 Å", "move_over_0.5_Å": "2 Zn, 5 O and 2 Ga", "bonds_broken": "2 Ga–O and 2 Zn–O", "bonds_made": "2 Ga–O and 2 Zn–O"}, "atoms_within_3.5_Å_xyz": "O 0.00 0.00 0.00; Ga 1.63 -0.22 -0.77; Ga -0.20 1.43 1.27; Ga -1.94 -0.47 0.16; O -1.67 0.34 1.82; O -2.38 0.93 -0.92; O 1.42 2.22 0.80; O -1.86 -2.24 -0.26; O 1.82 0.83 -2.31; O 2.99 -0.43 0.45; O 1.85 -1.91 -1.56; Zn -0.54 -2.95 1.04; O 0.85 -2.40 2.16; O -1.41 2.88 1.02; O -0.84 -1.95 -2.78", "its_own_atoms'_wavenumbers_cm⁻¹": [718, 465, 242], "highest_filled_Kohn–Sham_level,_where_it's_over_the_valence_edge_and_lies_at_the_defect,_from_the_conduction_edge_eV": {"r²SCAN": -1.31, "HSE06": -2.51, "DD-PBE0": -3.87, "HISS": -3.51, "HSE06, relaxed": -2.53}, "formation_energy_eV": {"r²SCAN": -1.62, "HSE06": -1.87, "DD-PBE0": -2.95, "HISS": -2.67, "HSE06, relaxed": -1.91}, "of_which_the_images'_correction_in_r²SCAN_eV": 0.48, "to_add_for_a_free_energy_eV": {"against": "0.2 bar of O₂"}}], "between_the_charges'_forms_in_r²SCAN_Å": {"0 and −1": 5.0, "0 and −2": 5.0, "−1 and −2": 0.1}, "levels_from_the_conduction_edge_eV": {"(0/−2)": {"r²SCAN": -1.25, "HSE06": -1.47, "DD-PBE0": -2.0, "HISS": -1.84, "HSE06, relaxed": -1.49}, "(0/−1)": {"r²SCAN": -0.87, "HSE06": -0.56, "DD-PBE0": -0.99, "HISS": -0.76, "HSE06, relaxed": -0.8}, "(−1/−2)": {"r²SCAN": -1.62, "HSE06": -2.38, "DD-PBE0": -3.01, "HISS": -2.92, "HSE06, relaxed": -2.18}}, "those_levels_over_the_valence_edge_eV": {"(0/−2)": {"r²SCAN": 0.39, "HSE06": 1.36, "DD-PBE0": 2.17, "HISS": 1.96, "HSE06, relaxed": 1.41}, "(0/−1)": {"r²SCAN": 0.76, "HSE06": 2.27, "DD-PBE0": 3.18, "HISS": 3.04, "HSE06, relaxed": 2.1}, "(−1/−2)": {"r²SCAN": 0.01, "HSE06": 0.45, "DD-PBE0": 1.16, "HISS": 0.88, "HSE06, relaxed": 0.71}}, "correlation_energy_U,_the_second_electron's_level_less_the_first's_eV": {"r²SCAN": -0.75, "HSE06": -1.82, "DD-PBE0": -2.02, "HISS": -2.16, "HSE06, relaxed": -1.38}, "stablest_of_these_charges_at_the_conduction_edge,_before_any_hop": {"r²SCAN": "−2", "HSE06": "−2", "DD-PBE0": "−2", "HISS": "−2", "HSE06, relaxed": "−2"}, "those_methods_agree_on_it": true, "note_on_the_runs": "A run of rough relaxations has up to four, with the time of all and the steps of the longest.", "run_times": ["rough r²SCAN relaxations of a search, in our DFT code, 38 runs (168 to 169 atoms): 66 to 1,591 s each on 4 vCPUs (AMD EPYC, Intel Xeon).", "relaxations with a learned potential, and not DFT, 2 runs (169 atoms): 5 to 6 s each on one shared H100.", "r²SCAN relaxation and single point, in our DFT code, 4 runs (168 to 169 atoms): 330 to 594 s each on 8 vCPUs (AMD EPYC, Intel Xeon).", "single points in HSE06, DD-PBE0, HISS, with the search for lower states, in our DFT code, 4 runs (168 to 169 atoms): 39 to 135 s each on one H100.", "HSE06 relaxation and single point, in our DFT code, 5 runs (168 to 169 atoms): 20 to 55 s each on one H100.", "r²SCAN force constants by finite differences, in our DFT code, 3 runs (168 to 169 atoms): 186 to 449 s each on 8 vCPUs (AMD EPYC).", "the molecule O₂ in each method, in our DFT code (2 atoms): 43 s on one H200.", "single points in r²SCAN, HSE06, DD-PBE0, HISS, with the search for lower states, in our DFT code (168 atoms): 125 s on one H100.", "single points in HSE06, with the search for lower states, in our DFT code (168 atoms): 35 s on one H100."]}